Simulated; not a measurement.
{"series": "N between two crystals of Co(0001)", "what_changes": "its amount", "about": "These values are gathered from the members' own records, and the series may have further members that aren't given here. A pair of members is compared in the methods that have both. The methods disagree on it if two put it in opposite orders, each by more than any stated margin, and it's otherwise too close to tell if one is within that margin. Signs are counted likewise. A percentage is null where the mean size is within the margin. Agreement between methods doesn't show that they're right.", "quantities": [{"quantity": "the specific resistance at 300 K, in fΩ m²", "methods_and_checks": ["Landauer transmission at zero bias between perfect leads, by plane-wave DFT, with every method on one structure. The value is 1/G − (1/G₁ + 1/G₂)/2, where G₁ and G₂ are the ballistic conductances of the two leads alone. In a magnet each spin's resistance is found alone, and the two are combined in parallel. A join with foreign atoms is in the lowest form that was found with the conductors' faces free to rearrange, and not as a process would leave it. Leads of one conductor are aligned or twinned, so their clean join has no ordinary grain boundary and little or no resistance, whereas two conductors' has its own. Its values can differ twofold between nearly tied forms, or between repeats. This method missed its lab check. On sharp joins of 27 pairs of elemental metals, the main method differed from the resistances measured in cold, mostly sputtered multilayers by a factor of 1.8 on average, with 16 too high, and several off by over threefold. A magnet counted by a quarter of the sum of its two spins' resistances. Without the 4 pairs that mix most in those samples the mean factor was 1.6. Where two pairs' measurements differ by over 75%, it ordered them rightly 83% of the time. Through a layer of h-BN it was many orders of magnitude under the one measurement, whose transferred sheet may not have been in clean contact. We found no usable measurement for a conducting liner, a residue or a compound's join."], "members": [{"member": "about 3 N atoms per nm²"}, {"member": "about 7.5 N atoms per nm²"}, {"member": "about 12 N atoms per nm²"}]}, {"quantity": "the least work of separation that was found, with the foreign atoms free to take either face, in J/m²", "methods_and_checks": ["Plane-wave DFT, at 0 K, with the other methods as single points. A join with foreign atoms is in the lowest form that was found with the conductors' faces free to rearrange, and not as a process would leave it. Leads of one conductor are aligned or twinned, so their clean join has no ordinary grain boundary and little or no resistance, whereas two conductors' has its own. Its values can differ twofold between nearly tied forms, or between repeats. The work of separation is the least that was found for a cut at the join, with the foreign atoms free to take any place on either face, so a fast crack may need more. The leads' atoms only relax after each such move, though that can rebuild a face. None comes from or goes to the bulk on parting, so the faces keep any vacancies of the join. Works of adhesion missed our lab check, on 12 similar pairs, nearly all with Cu. Clean cells at 0 K differed from the measurements, most of which were made hot, by 99% of their size on average (10 too high)."], "members": [{"member": "about 3 N atoms per nm²"}, {"member": "about 7.5 N atoms per nm²"}, {"member": "about 12 N atoms per nm²"}]}]}